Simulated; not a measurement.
{"formula": "ScMnAu4", "space_group": "P4/mmm", "property": "altermagnetism and spin splitting", "method": {"name": "r²SCAN", "program": "dft", "known_error": "Its classing of a given order agreed with a second analysis for all 137 antiferromagnets in our tests, so it is as sure as the calculated order and structure."}, "notes": ["These values belong to the calculated collinear order, which may well not be the real one, and another order would have others.", "The values leave out spin–orbit coupling.", "The remaining notes are on the crystal's structure and ground state.", "r²SCAN can give a metal moments that are too large, or that the real one lacks, and can choose the wrong order."], "values": {"is_altermagnet": false, "largest_spin_moment_within_a_sphere_μB": 4.21}, "structure": {"cell": {"a": 3.497, "c": 8.646}, "sites": [["Sc", "1a", 0, 0, 0], ["Mn", "1d", 0.5, 0.5, 0.5], ["Au", "2g", 0, 0, 0.3403], ["Au", "2h", 0.5, 0.5, 0.1681]], "relaxed_in": "r²SCAN", "starting_structure": "a calculated one from the Open Quantum Materials Database"}, "ground_state": {"method": "r²SCAN", "program": "dft", "energy_above_hull_meV_per_atom": 18, "magnetic_order": "antiferromagnetic"}, "notes_on_the_results": {"notes": ["In the calculated order, spins are parallel out to 7.82 Å, and opposed in all of the Mn–Mn pairs at 8.65 Å and in all at 9.33 Å. The real crystal's pattern can be another.", "It isn't an altermagnet, since a translation takes one spin's atoms to the other's, which makes the two spins' bands the same at every k-point. None of the orders that were searched is one."]}}